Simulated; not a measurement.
{"material": "amorphous Zr₂Al₂O₇", "defect": "F in place of O", "method": "These results are calculated by density functional theory, in the hybrid HSE06 unless a key names another functional. The film is modelled by 6 periodic cells, with no surface, which were chosen from 8 for a low energy and a wide gap. First the learned potential PET-MAD-S 1.6 quenched them from the melt at about 60 K/ps, with springs to keep hot anions from pairing. r²SCAN then aged each by keeping whichever of over 100 local disturbances lowered it, and r²SCAN+rVV10 relaxed it to zero stress. Plain r²SCAN then relaxed its atoms once more. Each site is a random O atom of a cell. The film only relaxes about the defect, and isn't melted or annealed with it, so an impurity that was there during growth may be bonded otherwise. Our plane-wave PAW DFT code relaxed each charge at fixed volume and spin, first in r²SCAN (500 eV) from distorted starts and from the neighbouring charges' structures, and then in HSE06 (450 eV) from the best of those, at Γ. Spin–orbit coupling and zero-point motion are left out. Charged cells have Kumagai and Oba's correction, and vertical levels that of Gake et al., both in our own code, with the film's dielectric constants from perturbation theory in r²SCAN, at Γ in one to three of its cells.", "known_error": "In our tests, mostly on vacancies, H and main-group guests in oxides and nitrides, a site's thermodynamic level in HSE06 moved by 0.05 eV in VASP at the same structures (root mean square), by 0.2 in a cell four times as large, and by 0.2 with 60% more starts, which moved a mean of six sites by 0.1. Most hardly moved, and a few by 1 eV or more. Those starts moved HSE06's vertical levels by 0.4 eV, and formation energies in both HSE06 and r²SCAN by 0.2, apart from two sites in Si₃N₄. Where we compared them, HSE06's gaps of such cells lay from about 1.5 eV under measured ones (SiO₂ and AlN) to about 1 over (Nb₂O₅), so whether a level near an edge is in a real film's gap isn't settled.", "check_against_measurements": "In HSE06, eleven vertical levels in amorphous oxides were 0.9 eV from measured absorption, photoemission and detrapping energies (root mean square), which misses our bar of 0.6, though an absorption also has the attraction that these leave out. The error in a change was 1.2 eV, against 2.1 for predicting none. HSE06's thermodynamic levels in two silicate glasses failed against redox potentials in melts: under 80% of pairs were in order, and changes were worse than predicting none. A melt compensates each charge and these cells don't, and the errors follow the defect's charge, by about 1 eV for each unit.", "definitions": "A level is the Fermi level at which two relaxed charges are equal in energy, whatever barrier lies between them. A vertical level keeps the atoms of its first charge, and has no attraction between electron and hole. Each method's edges are its own highest filled and lowest empty levels of the same cell with nothing added. They can be tail states, and they and the film's own traps can lie on the miscoordinated atoms that a fast quench leaves. U is the level at which a charge gains an electron less that at which it loses one. It is given only at sites where every carrier is on or beside the defect, so its mean needn't be the difference of the mean levels. A carrier counts as spread if under about half of it lies in a sphere of 15 atoms' volume. So small a cell can't hold a shallow, hydrogen-like state. A state with no unpaired electron is spin-restricted. Each method has its own state of each charge, which is the lowest that it found, except that one with a spread carrier has to be 0.7 eV lower to count, and one with a carrier trapped elsewhere 0.5 eV. Charges that weren't tried can be lower, as the film itself can trap further carriers. A bond is any contact within 0.45 Å of the covalent radii's sum that no third atom bridges at over 80°. Formation energies have the Fermi level at the method's own valence edge, and exchange atoms with F₂ molecules and O₂ molecules. They leave out what the glass itself gained, where undoing the defect shows a gain. An atom's spin or share is that in its Voronoi cell.", "charges_tried": ["+1", "0", "−1"], "site": "5 of 6", "place_angstrom": [3.83, 6.16, 0.27], "bonds_of_the_O_that_was_there_in_r2scan": "Al at 1.82, Al at 1.88, Zr at 1.94 Å", "the_host_cells_atoms_by_number_of_bonds_in_r2scan": {"Al": {"4": 6, "5": 8, "6": 6}, "O": {"2": 1, "3": 45, "4": 22, "5": 2}, "Zr": {"5": 1, "6": 5, "7": 12, "8": 2}}, "structure_before_relaxing_made_from_the_r2scan_host": {"lattice_angstrom": [[10.869, -0.009, 0.049], [-0.009, 10.993, -0.006], [0.049, -0.006, 10.431]], "positions_angstrom": {"Al1": [4.54, 2.2, 2.85], "Al2": [7.23, 6.58, 1.4], "Al3": [8.77, 4.85, 7.53], "Al4": [7.01, 7.08, 8.87], "Al5": [2.07, 6.8, 0.19], "Al6": [7.71, 7.57, 6.02], "Al7": [2.4, 2.73, 5.15], "Al8": [10.61, 6.17, 1.85], "Al9": [3.78, 3.19, 8.09], "Al10": [0.81, 1.35, 6.95], "Al11": [2.2, 9.69, 9.17], "Al12": [6.32, 4.21, 2.94], "Al13": [1.89, 7.08, 7.37], "Al14": [0.9, 4.27, 7.18], "Al15": [6.48, 4.08, 9.86], "Al16": [10.73, 0.27, 9.33], "Al17": [2.63, 1.6, 0.32], "Al18": [9.0, 5.16, 4.29], "Al19": [6.86, 0.26, 3.56], "Al20": [4.09, 6.06, 8.89], "O21": [10.3, 10.08, 3.22], "O22": [1.22, 5.75, 6.29], "O23": [7.69, 0.36, 1.95], "O24": [5.91, 7.18, 5.48], "O25": [10.47, 1.78, 8.33], "O26": [1.42, 1.98, 3.73], "O27": [4.53, 3.98, 2.56], "O28": [4.63, 10.39, 7.67], "O29": [9.18, 8.86, 5.87], "O30": [0.25, 7.78, 7.9], "O31": [10.21, 2.39, 2.43], "O32": [8.55, 1.32, 4.14], "O33": [1.42, 8.1, 5.55], "O34": [4.32, 8.1, 2.23], "O35": [5.29, 10.44, 3.0], "O36": [7.63, 3.9, 8.44], "O37": [5.32, 7.36, 8.68], "O38": [1.88, 6.07, 2.02], "O39": [0.51, 9.73, 10.02], "O40": [10.82, 4.63, 1.04], "O41": [3.54, 6.63, 4.18], "O42": [6.42, 0.64, 5.35], "O43": [9.19, 2.91, 10.43], "O44": [3.74, 6.48, 6.97], "O45": [0.26, 7.19, 0.34], "O46": [8.87, 6.48, 2.0], "O47": [2.47, 8.55, 0.35], "O48": [7.41, 9.53, 4.18], "O49": [6.85, 8.86, 7.02], "O50": [2.08, 10.28, 2.38], "O51": [0.95, 1.31, 10.34], "O52": [6.52, 2.17, 9.91], "O53": [3.2, 10.86, 10.04], "O54": [3.78, 2.18, 9.52], "O55": [10.35, 4.6, 8.26], "O56": [3.42, 3.81, 6.41], "O57": [3.84, 1.22, 1.6], "O58": [3.95, 1.98, 4.45], "O59": [6.32, 2.14, 3.16], "O60": [8.75, 4.31, 5.85], "O61": [2.49, 1.23, 6.31], "O62": [0.74, 2.95, 6.05], "O63": [5.01, 1.94, 7.36], "O64": [8.09, 3.92, 3.42], "O65": [10.67, 5.2, 3.64], "O66": [2.02, 3.2, 0.94], "O67": [2.32, 4.39, 4.16], "O68": [6.96, 5.92, 10.2], "O69": [0.12, 7.64, 2.97], "O70": [9.61, 9.98, 8.11], "O71": [7.2, 0.06, 8.56], "O72": [9.12, 0.4, 10.19], "O73": [4.91, 4.48, 8.81], "O74": [8.26, 1.65, 6.8], "O75": [1.89, 3.52, 8.45], "O76": [9.44, 9.06, 1.13], "O77": [2.25, 6.23, 8.94], "O78": [1.17, 10.76, 7.96], "O79": [8.04, 6.51, 7.5], "O80": [5.61, 10.26, 0.19], "O81": [6.89, 3.91, 1.23], "O82": [6.0, 4.2, 4.88], "O83": [10.73, 0.31, 5.83], "O84": [6.07, 6.02, 2.65], "O85": [2.76, 8.61, 7.89], "O86": [4.41, 9.47, 5.24], "O87": [7.09, 8.33, 1.95], "O88": [8.47, 6.82, 4.56], "O89": [7.97, 8.31, 9.63], "Zr90": [5.14, 0.71, 9.17], "Zr91": [10.55, 0.92, 3.88], "Zr92": [4.37, 0.57, 5.95], "Zr93": [3.9, 10.02, 1.46], "Zr94": [7.96, 10.5, 6.7], "Zr95": [8.28, 1.89, 8.83], "Zr96": [4.37, 5.26, 5.45], "Zr97": [0.68, 9.19, 1.63], "Zr98": [0.15, 9.37, 6.51], "Zr99": [9.99, 8.29, 9.5], "Zr100": [1.05, 3.66, 2.59], "Zr101": [7.61, 10.09, 0.36], "Zr102": [0.35, 3.29, 9.92], "Zr103": [8.88, 8.44, 3.13], "Zr104": [4.71, 8.46, 6.99], "Zr105": [7.42, 2.65, 5.23], "Zr106": [8.27, 2.4, 1.75], "Zr107": [3.98, 5.94, 2.19], "Zr108": [5.53, 8.5, 3.76], "Zr109": [1.43, 6.46, 4.34], "F110": [3.83, 6.16, 0.27]}}, "gap_in_hse06_ev": 4.98, "gap_in_r2scan_ev": 3.8, "levels": [{"charges": "+1/0", "above_valence_edge_in_hse06_ev": 3.9, "below_conduction_edge_in_hse06_ev": 1.08, "above_valence_edge_in_r2scan_ev": 2.96, "notes_on_hse06": ["Here a carrier lies mainly on the film's atoms beyond the defect's first neighbours at charge 0, in a trap that the film has anyway or that the defect made."]}, {"charges": "0/−1", "above_valence_edge_in_hse06_ev": 4.45, "below_conduction_edge_in_hse06_ev": 0.52, "above_valence_edge_in_r2scan_ev": 3.63, "notes_on_hse06": ["Here a carrier lies mainly on the film's atoms beyond the defect's first neighbours at charge 0 and −1, in a trap that the film has anyway or that the defect made."]}], "states_in_hse06": [{"charge": "+1", "unpaired_electrons": 0, "lowest_of_the_charges_tried_at_fermi_levels": "below 3.90 eV", "formation_energy_in_hse06_ev": -3.19, "formation_energy_in_r2scan_ev": -2.32, "correction_included_in_hse06_ev": 0.11, "bonds_of_the_added_F": "Al at 1.93, Zr at 2.07, Al at 2.14 Å", "unpaired_electrons_tried_in_either_method": [0], "starts": {"HSE06": 1, "r²SCAN": 8}, "largest_force_ev_per_angstrom": 0.016, "relaxed_positions_of_atoms_that_moved_over_0.15_angstrom": {"Al20": [4.15, 6.06, 8.7], "O24": [5.99, 7.35, 5.39], "O38": [2.01, 6.05, 1.82], "O56": [3.29, 3.75, 6.47], "Zr96": [4.2, 5.05, 5.36], "Zr107": [4.01, 6.08, 2.25], "Zr108": [5.63, 8.61, 3.76], "F110": [4.04, 6.23, 0.19]}}, {"charge": "0", "unpaired_electrons": 1, "carriers": "some trapped elsewhere in the film", "lowest_of_the_charges_tried_at_fermi_levels": "above 3.90 eV and below 4.45 eV", "formation_energy_in_hse06_ev": 0.7, "formation_energy_in_r2scan_ev": 0.64, "bonds_of_the_added_F": "Al at 1.96, Al at 2.00, Zr at 2.24 Å", "atoms_with_most_spin": [{"atom": "Zr96", "spin": 0.4, "from_the_added_atom_angstrom": 5.2, "bonds": "O at 2.02, O at 2.04, O at 2.14, O at 2.14, O at 2.33, O at 2.67 Å"}, {"atom": "Zr107", "spin": 0.31, "from_the_added_atom_angstrom": 2.2, "bonds": "O at 2.06, O at 2.08, O at 2.09, O at 2.15, F at 2.24, O at 2.34, O at 2.46 Å"}], "unpaired_electrons_tried_in_either_method": [1], "starts": {"HSE06": 3, "r²SCAN": 10}, "largest_force_ev_per_angstrom": 0.009, "relaxed_positions_of_atoms_that_moved_over_0.15_angstrom": {"O27": [4.58, 3.85, 2.42], "O41": [3.42, 6.77, 4.32], "O67": [2.41, 4.46, 4.02], "O77": [2.33, 6.25, 9.06], "Zr107": [3.9, 5.78, 2.56]}}, {"charge": "−1", "unpaired_electrons": 2, "carriers": "some trapped elsewhere in the film", "lowest_of_the_charges_tried_at_fermi_levels": "above 4.45 eV", "formation_energy_in_hse06_ev": 5.16, "formation_energy_in_r2scan_ev": 4.28, "correction_included_in_hse06_ev": 0.14, "bonds_of_the_added_F": "Al at 1.96, Al at 2.01, Zr at 2.24 Å", "atoms_with_most_spin": [{"atom": "Zr99", "spin": 0.52, "from_the_added_atom_angstrom": 5.6, "bonds": "O at 2.02, O at 2.07, O at 2.13, O at 2.16, O at 2.22, O at 2.33 Å"}, {"atom": "Zr96", "spin": 0.41, "from_the_added_atom_angstrom": 5.2, "bonds": "O at 2.02, O at 2.04, O at 2.13, O at 2.14, O at 2.30, O at 2.70 Å"}, {"atom": "Zr107", "spin": 0.3, "from_the_added_atom_angstrom": 2.2, "bonds": "O at 2.05, O at 2.08, O at 2.08, O at 2.14, F at 2.24, O at 2.36, O at 2.44 Å"}, {"atom": "Zr101", "spin": 0.15, "from_the_added_atom_angstrom": 5.5, "bonds": "O at 2.05, O at 2.06, O at 2.07, O at 2.12, O at 2.20, O at 2.38, O at 2.62 Å"}], "other_minima": [{"uncorrected_energy_over_this_in_hse06_ev": 0.1, "unpaired_electrons": 0}], "unpaired_electrons_tried_in_either_method": [0, 2], "starts": {"HSE06": 2, "r²SCAN": 16}, "largest_force_ev_per_angstrom": 0.009, "relaxed_positions_of_atoms_that_moved_over_0.15_angstrom": {"O27": [4.57, 3.82, 2.41], "O41": [3.44, 6.76, 4.32], "O67": [2.41, 4.45, 4.01], "O72": [9.13, 0.55, 10.26], "Zr96": [4.52, 5.32, 5.46], "Zr107": [3.89, 5.75, 2.57]}}]}